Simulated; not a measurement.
{"formula": "C10H26Cl2MgN6O8", "space_group": "P-1", "property": "refractive index and optical absorption", "method": {"name": "r²SCAN+rVV10 by independent particles, moved to HSE06's gap, without excitons, local fields, phonons or spin–orbit coupling", "program": "dft", "known_error": "In our tests on three crystals of molecules or rare-gas atoms the refractive index was 6 to 9% too high, partly because their relaxed cells are denser than the measured ones."}, "notes": ["Local fields, which are strong in a molecule or a molecular ion, would lower the index most along its bonds, and can halve the birefringence, though they hardly changed a carbonate's.", "The onsets rest on HSE06's gap, which is too narrow in such crystals, and leave out excitons, which lower a real edge and so take back much of that error, or reverse it. In our two tests, that gap lay 0.3 and 0.4 eV above the measured edge of absorption.", "Coordinates of k are in the reciprocal axes of the conventional cell.", "The remaining notes are on the crystal's structure and ground state.", "In a crystal of molecules, the gap in r²SCAN+rVV10 was typically 35 to 45% narrower than by G₀W₀ in our tests."], "values": {"refractive_index_at_long_wavelengths": 1.66, "electronic_permittivity": 2.76, "refractive_index_at_589_nm": 1.69, "refractive_index_at_589_nm_by_polarisation": {"at 32° from b": 1.52, "at 35° from c": 1.71, "at 18° from a": 1.84}, "birefringence_at_long_wavelengths": 0.285, "birefringence_at_589_nm": 0.324, "abbe_number": 28, "onset_of_direct_absorption_at_1_per_μm_eV": 4.62, "onset_above_band_gap_eV": 0.12, "onset_of_direct_absorption_at_10_per_μm_eV": 4.62, "direct_absorption_at_589_nm_per_μm": 0, "efficiency_of_an_ideal_solar_cell_0.5_μm_thick_by_direct_absorption_percent": 0.0}, "structure": {"cell": {"a": 7.446, "b": 7.473, "c": 10.121, "alpha": 104.09, "beta": 93.72, "gamma": 116.58}, "sites": [["N", "2i", 0.1209, 0.8455, 0.6071], ["N", "2i", 0.1137, 0.3298, 0.608], ["N", "2i", 0.438, 0.8656, 0.6277], ["H", "2i", 0.0282, 0.4713, 0.7765], ["H", "2i", 0.1392, 0.863, 0.7817], ["H", "2i", 0.1148, 0.0056, 0.2553], ["H", "2i", 0.1596, 0.8454, 0.1469], ["H", "2i", 0.239, 0.8337, 0.9162], ["H", "2i", 0.2851, 0.4072, 0.0722], ["H", "2i", 0.3142, 0.6359, 0.3571], ["H", "2i", 0.3222, 0.2477, 0.6887], ["H", "2i", 0.3201, 0.4729, 0.7963], ["H", "2i", 0.3883, 0.2694, 0.0239], ["H", "2i", 0.4358, 0.4902, 0.6485], ["H", "2i", 0.4787, 0.9716, 0.7236], ["H", "2i", 0.4521, 0.1625, 0.412], ["Mg", "1a", 0, 0, 0], ["C", "2i", 0.0212, 0.6184, 0.3326], ["C", "2i", 0.0642, 0.2162, 0.468], ["C", "2i", 0.2076, 0.6769, 0.4063], ["C", "2i", 0.2564, 0.7976, 0.5478], ["C", "2i", 0.3112, 0.3887, 0.69], ["O", "2i", 0.0646, 0.902, 0.1612], ["O", "2i", 0.1262, 0.8489, 0.8765], ["O", "2i", 0.1948, 0.1755, 0.4163], ["O", "2i", 0.2803, 0.2746, 0.0723], ["Cl", "2i", 0.3669, 0.7316, 0.0746]], "relaxed_in": "r²SCAN+rVV10", "starting_structure": "a measured one from the Crystallography Open Database"}, "ground_state": {"method": "r²SCAN+rVV10", "program": "dft", "energy_above_hull_meV_per_atom": 100, "magnetic_order": "none"}, "notes_on_the_results": {"notes": ["Every transition is moved up by 0.87 eV, which makes the least direct gap 4.62 eV, as in HSE06. The band gap in HSE06 is 4.51 eV, and without phonons nothing is absorbed between the two.", "The transition across r²SCAN+rVV10's least direct gap, at a point near k = (0.13, 0.22, −0.5), is allowed: its Kane energy 2|p|²/m is 1.05 eV, as a mean over polarisations.", "Some polarisation reaches 1 per μm at 4.62 eV, and at 5.61 eV all of them do, a spread of 0.98 eV. The first polarisation lies at 31° from a and the last at 29° from b, 86° apart.", "Up to 12 eV, the mean ε₂, smoothed by 0.1 eV, has 5 peaks, of which the lowest in energy and the most prominent are 1.9 at 5.0 eV, 2.0 at 6.1 eV, 1.9 at 6.7 eV and 1.2 at 7.8 eV.", "The remaining notes are on the crystal's structure and ground state.", "Its volume ends 11% smaller and its cell's b ends 6% shorter than in the measured structure from which it began. The calculation leaves out thermal and zero-point expansion."]}, "run_times": {"this_property": ["HSE06 single point with band energies (53 atoms, 18 k-points, bands at 10 k-points): 37 s on 16 vCPUs (AMD EPYC).", "r²SCAN+rVV10 single point with independent-particle optics (53 atoms, 48 k-points, 205 bands, k·p interpolation between the k-points): 48 s on 16 vCPUs (AMD EPYC).", "r²SCAN+rVV10 single point with independent-particle optics (53 atoms, 48 k-points, 1 k-point for the optics, 78 empty bands): 26 s on 16 vCPUs (AMD EPYC).", "Together these used 30 vCPU-minutes."]}}